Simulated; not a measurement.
{"formula": "Cu3VS4", "space_group": "P-43m", "property": "each d shell's own U and V, and the gap and moments with them", "method": {"name": "linear response for U and V in r²SCAN, starting from the crystal as relaxed in r²SCAN", "program": "dft", "settings": {"element": "V"}, "run_in": "r²SCAN+U+V", "as_run": ["The DFT code calculated U and V by linear response in r²SCAN, without spin and with no atom moved, and repeated that until they were self-consistent."], "by_quantity": ["band gap: r²SCAN with its own U and V"], "in_general": "U, the repulsion within a d shell, and V, that with the ligands' p shells, come from their occupations' response to shifted levels, self-consistently in r²SCAN, on the ground state's structure and magnetic order. A U belongs to its functional and orbitals, here the 2+ ions'. Gaps missed measured ones by 0.4 eV on average in chlorides, bromides and chalcogenides, and 1 in oxides. MnF₂'s is over 3 eV too narrow. The DFT code calculates the states, their responses and each U and V. Our own scripts take means, gaps and orbitals' shares from its outputs, and the middle of any V that it gives only as a range.", "caveats": ["U and V are calculated, but the orbitals on which they act were chosen here partly for giving gaps nearer to some measured ones, perhaps including this crystal's."]}, "notes": ["The DFT code calculated U and V by linear response in r²SCAN, without spin and with no atom moved, and repeated that until they were self-consistent.", "The d shell is full on Cu, which gets no U, since a full shell barely responds."], "values": {"mean_U_by_linear_response_in_r²SCAN_in_eV": 5.52, "mean_V_to_the_ligands_by_linear_response_in_r²SCAN_in_eV": 0.29, "band_gap_by_r²SCAN+U+V_in_eV": 1.41, "band_gap_by_r²SCAN+U_with_its_own_U_and_no_V_in_eV": 1.31, "largest_moment_of_an_atom_by_r²SCAN+U+V_in_μB": 0}, "structure": {"cell": {"a": 5.377}, "sites": [["Cu", "3c", 0, 0.5, 0.5], ["V", "1b", 0.5, 0.5, 0.5], ["S", "4e", 0.2634, 0.2634, 0.2634]], "relaxed_in": "r²SCAN", "starting_structure": "a measured one from the Crystallography Open Database"}, "notes_on_the_results": {"notes": ["U: V 5.52 eV. V: V–S 0.29 eV at 2.20 Å.", "Raising the d levels of one V atom drives electrons out of its shell at 0.912 per eV with the potential held, and at 0.152 once the other electrons have responded. U is roughly the difference of those two rates' reciprocals.", "Occupations of the natural d orbitals, out of 1: V, 3.58 electrons, 0.44 × 3, 0.23 × 2 of each spin.", "Band gap: U and V give 1.41 eV, the same U alone gives 1.31 eV, and plain r²SCAN gives 1.19 eV.", "Within 0.3 eV of the k-mesh's band edges, the valence band is 48% Cu d, 42% S p and 5% V d, and the conduction band 51% V d, 32% S p and 7% Cu d. Here d is counted on the 2+ ions' orbitals."]}, "run_times": {"this_calculation": ["r²SCAN+U+V self-consistent Hubbard parameters by DFPT with ground states and bands (8 atoms, 3×3×3 k-mesh, 4-point q-mesh): 85 s on 4 vCPUs (AMD EPYC)."]}}